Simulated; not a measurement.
{"material": "amorphous SiO₂/largely crystalline HfO₂ with an oxide layer of 75% Ga and 25% La", "family": "dipole layers between amorphous silica and largely crystalline hafnia", "design": {"dopant": "Ga", "codopant": "La", "share": 25}, "added_cations_1e14_per_cm2": {"Ga": 5.44, "La": 1.81}, "method": "Learned potentials made this structure. NEP89 quenched the two films, and PET-MAD relaxed them, and then, with every mass set to 25 u, melted the middle of the stack at 5000 K, held it at 3200 K for 4.5 ps, cooled it to 1400 K in 9 ps and then to 100 K, and relaxed it. r²SCAN at 500 eV (PAW, Γ point, dipole correction) then relaxed it for up to 12 steps, towards 0.12 eV/Å. Atoms tagged 0 stayed where the potentials put them, and those tagged 2 moved as one body. The undoped stacks' and crystalline oxides' values were calculated beforehand in the DFT code, with the same PAW files. A threshold shift is the vacuum step of a blank, which is the same stack with a layer of HfO₂, less this stack's.", "check_against_measurements": "This method missed its check: for six elements, differences between mean shifts were 0.32 V off, where 0.25 was allowed and predicting no change gives 0.44. That supports a large change's direction, and not its size. The other quantities are unchecked. No measured shift was compared for Ga.", "limits": "There is no silicon channel, gate metal or fixed charge, and the layer was put at the interface by hand. The potentials have no explicit long-range electrostatics. PET-MAD's energies favour large dipoles more than r²SCAN's do, so it probably exaggerates differences between layers. The slab's free faces can set its gap. The melt's height is fixed by an assumed volume for each oxide, which the added thickness mostly repeats.", "note": "This is one small glass. Its step scatters from glass to glass by 0.6 to 1.2 V, depending on the layer, so only the mean of many is a prediction. A state's shares are as the DFT code divides it among the atoms, and another division would give other shares.", "zero_of_the_shifts": "The blank only adds HfO₂ to HfO₂, which should shift nothing, yet its vacuum step lies 0.26 ± 0.05 V from that of the stack with no layer, for an unknown cause. So the zero of these shifts is unsure by about that much, and those from the blank were mostly more negative than the measured ones. This layer's mean shift is negative from the blank and positive from the stack with no layer, so the calculation doesn't show which way it moves a threshold.", "threshold_shift_of_all_cells_V": {"mean": -0.151, "standard_error": 0.07, "cells": 128, "mean_from_the_stack_with_no_layer": 0.114}, "r2SCAN": {"vacuum_step_hafnia_less_silica_eV": -2.279, "slab_gap_eV": 3.175, "highest_filled_state_shares": {"O": 0.95, "Si": 0.05, "Hf": 0.0, "Ga": 0.0, "La": 0.0}, "lowest_empty_state_shares": {"O": 0.52, "Si": 0.03, "Hf": 0.02, "Ga": 0.42, "La": 0.01}, "threshold_shift_V": 0.438, "largest_force_left_eV_per_angstrom": 0.066, "dopants": {"Ga": {"effective_coordination_number": 3.66, "oxygen_bond_angstrom": 1.842, "share_of_its_oxygens_on_Si": 0.33, "share_of_its_oxygens_on_Hf": 0.33}, "La": {"effective_coordination_number": 5.33, "oxygen_bond_angstrom": 2.461, "share_of_its_oxygens_on_Si": 0.38, "share_of_its_oxygens_on_Hf": 0.54}}, "Si_O_Si_bridges": 45, "oxygens_on_one_Si": 7, "O_O_bonds": 0}, "structure_from_the_learned_potentials": {"cell_angstrom": [10.5, 10.5, 29.0], "elements": "O Si O Si O O Si Si O Si O Si O O O O Si O O O O Si Si O O O Si O O O O O Si O O O O Si O O O O Si O O Si Si Si O O O Si O O Si O O O O O O Si Si O O O O O Si Si Si Si O Hf O O Hf O O O Hf Hf O O O Hf O Hf O Hf O O Hf O O O O Hf O O O O O Hf Hf O O Hf Hf O O Hf Hf O Hf O O Hf O O O O O O O O Hf O Hf O Hf O O O O O O Hf O O O Hf Hf Hf O O O O O O Ga O O Ga O La O La O Ga Ga O Ga Ga", "tags": "00111000011111000101011110011001010101110110101111110011011000000000001111222222211212111121222212111111212122222222212111122221112212121111211111111111111111111111", "positions_angstrom": [[10.264, 2.8, 5.479], [2.263, 7.018, 7.023], [5.996, 8.095, 14.591], [5.281, 3.164, 12.28], [7.164, 9.728, 13.095], [3.798, 2.827, 8.268], [10.419, 5.594, 7.519], [8.931, 3.667, 5.988], [3.517, 6.931, 6.02], [7.075, 8.012, 13.388], [3.971, 0.702, 9.912], [3.608, 2.277, 9.797], [8.354, 4.283, 11.574], [4.274, 8.643, 10.062], [2.628, 7.058, 8.604], [5.298, 7.05, 7.844], [6.586, 6.3, 8.436], [8.145, 9.571, 16.266], [7.691, 7.498, 8.501], [8.704, 6.521, 10.727], [1.378, 5.684, 6.84], [1.145, 1.74, 11.442], [6.945, 0.53, 12.08], [8.983, 2.418, 9.844], [0.382, 0.448, 10.827], [4.754, 1.205, 6.327], [3.985, 2.627, 6.664], [6.336, 10.32, 10.766], [1.98, 1.315, 12.718], [5.816, 10.239, 8.298], [1.142, 0.468, 6.109], [5.862, 1.619, 12.664], [9.658, 3.0, 8.549], [2.748, 8.152, 13.956], [2.437, 2.69, 6.116], [3.344, 5.657, 14.02], [10.167, 6.987, 8.295], [7.253, 5.572, 11.351], [4.577, 3.053, 10.823], [6.111, 4.528, 12.244], [7.506, 3.908, 5.202], [1.593, 8.59, 10.586], [5.091, 10.048, 9.769], [3.308, 9.922, 7.419], [0.007, 2.813, 11.916], [5.055, 7.336, 6.257], [0.488, 9.61, 9.969], [9.029, 7.421, 9.432], [6.428, 5.637, 9.908], [8.26, 1.462, 12.021], [9.542, 8.884, 9.948], [2.539, 6.797, 13.136], [1.452, 8.335, 6.515], [1.031, 9.946, 8.516], [2.9, 7.739, 10.128], [2.082, 2.439, 10.307], [5.306, 8.948, 6.033], [2.947, 6.786, 11.54], [6.719, 6.965, 12.213], [5.923, 6.235, 5.391], [10.247, 4.506, 8.701], [1.723, 9.815, 7.094], [6.281, 4.722, 5.963], [6.855, 5.044, 7.452], [4.933, 3.802, 6.035], [8.547, 2.899, 7.371], [9.44, 5.187, 6.298], [0.447, 2.175, 7.964], [0.943, 2.064, 6.394], [4.836, 10.209, 6.992], [3.461, 4.105, 14.598], [8.963, 2.822, 11.414], [3.348, 5.985, 17.884], [0.72, 9.657, 18.318], [0.676, 6.424, 23.735], [0.67, 8.865, 23.797], [9.425, 2.478, 23.374], [2.421, 6.473, 21.776], [4.171, 6.422, 23.733], [2.422, 1.225, 21.792], [2.421, 7.719, 23.365], [4.224, 4.088, 18.191], [5.944, 2.882, 18.025], [9.422, 9.198, 21.983], [2.477, 0.36, 18.241], [5.924, 2.477, 23.374], [4.277, 0.102, 20.152], [5.88, 1.464, 19.611], [7.603, 7.864, 19.831], [2.669, 6.602, 19.629], [5.919, 6.477, 21.776], [0.45, 2.747, 19.705], [0.674, 5.06, 22.258], [2.422, 3.943, 21.977], [7.673, 8.866, 23.798], [0.673, 3.622, 23.793], [7.642, 0.075, 20.06], [9.422, 7.721, 23.367], [7.7, 2.638, 19.844], [4.293, 7.87, 19.95], [9.707, 8.287, 18.6], [6.04, 5.422, 17.986], [4.162, 2.61, 19.752], [9.265, 6.69, 19.69], [4.172, 10.312, 22.274], [0.642, 0.181, 20.163], [9.425, 6.473, 21.78], [0.431, 4.282, 18.102], [7.674, 10.313, 22.277], [5.924, 3.948, 21.979], [7.674, 1.18, 23.751], [2.423, 2.475, 23.375], [0.672, 10.312, 22.275], [9.426, 3.943, 21.975], [7.676, 5.06, 22.256], [0.676, 1.178, 23.751], [4.17, 8.864, 23.795], [9.388, 1.487, 19.718], [4.174, 1.178, 23.75], [4.185, 4.225, 16.031], [4.262, 5.244, 20.103], [9.145, 5.459, 18.165], [9.433, 0.286, 18.151], [5.924, 9.202, 21.987], [7.676, 3.622, 23.789], [5.923, 1.229, 21.792], [5.922, 7.72, 23.365], [2.312, 3.356, 18.21], [7.752, 9.366, 18.327], [10.416, 1.286, 15.27], [4.172, 5.059, 22.258], [2.421, 9.198, 21.984], [7.595, 5.308, 20.131], [9.423, 1.224, 21.794], [3.768, 8.815, 16.567], [7.671, 6.425, 23.729], [0.011, 9.399, 13.823], [2.323, 1.743, 19.664], [0.736, 5.656, 19.794], [5.893, 0.116, 18.036], [4.172, 3.621, 23.791], [7.586, 4.065, 18.425], [4.118, 9.347, 18.526], [5.934, 6.724, 19.607], [4.248, 3.23, 13.534], [2.109, 8.349, 18.89], [8.487, 7.44, 13.969], [9.409, 4.014, 14.61], [2.958, 0.574, 15.182], [7.468, 1.759, 15.457], [2.44, 9.347, 15.352], [0.816, 9.314, 16.331], [0.875, 5.204, 16.472], [0.491, 4.782, 14.76], [1.92, 3.494, 14.615], [4.864, 6.798, 16.078], [9.261, 3.053, 17.538], [6.051, 0.219, 15.409], [5.927, 8.117, 17.99], [1.62, 1.564, 14.453], [9.064, 2.559, 15.619], [0.897, 6.312, 13.446], [9.766, 9.988, 15.418], [10.149, 7.714, 13.471]]}, "structure_after_r2SCAN": {"cell_angstrom": [10.5, 10.5, 29.0], "elements": "O Si O Si O O Si Si O Si O Si O O O O Si O O O O Si Si O O O Si O O O O O Si O O O O Si O O O O Si O O Si Si Si O O O Si O O Si O O O O O O Si Si O O O O O Si Si Si Si O Hf O O Hf O O O Hf Hf O O O Hf O Hf O Hf O O Hf O O O O Hf O O O O O Hf Hf O O Hf Hf O O Hf Hf O Hf O O Hf O O O O O O O O Hf O Hf O Hf O O O O O O Hf O O O Hf Hf Hf O O O O O O Ga O O Ga O La O La O Ga Ga O Ga Ga", "tags": "00111000011111000101011110011001010101110110101111110011011000000000001111222222211212111121222212111111212122222222212111122221112212121111211111111111111111111111", "positions_angstrom": [[10.264, 2.8, 5.479], [2.263, 7.018, 7.023], [6.192, 8.307, 14.464], [5.393, 3.152, 12.207], [7.41, 9.758, 12.918], [3.798, 2.827, 8.268], [10.419, 5.594, 7.519], [8.931, 3.667, 5.988], [3.517, 6.931, 6.02], [7.252, 8.087, 13.267], [3.977, 0.714, 9.922], [3.655, 2.295, 9.785], [8.465, 4.346, 11.578], [4.304, 8.678, 10.034], [2.628, 7.058, 8.604], [5.298, 7.05, 7.844], [6.586, 6.3, 8.436], [8.422, 9.63, 15.968], [7.691, 7.498, 8.501], [8.758, 6.587, 10.751], [1.378, 5.684, 6.84], [1.216, 1.772, 11.366], [7.087, 0.565, 11.969], [8.996, 2.448, 9.857], [0.409, 0.505, 10.768], [4.754, 1.205, 6.327], [3.985, 2.627, 6.664], [6.396, 10.363, 10.702], [2.127, 1.294, 12.566], [5.816, 10.239, 8.298], [1.142, 0.468, 6.109], [5.98, 1.608, 12.608], [9.658, 3.0, 8.549], [2.974, 8.186, 13.757], [2.437, 2.69, 6.116], [3.492, 5.693, 13.82], [10.167, 6.987, 8.295], [7.325, 5.593, 11.345], [4.697, 3.05, 10.755], [6.215, 4.518, 12.236], [7.506, 3.908, 5.202], [1.624, 8.604, 10.596], [5.109, 10.08, 9.76], [3.308, 9.922, 7.419], [0.113, 2.86, 11.892], [5.055, 7.336, 6.257], [0.514, 9.63, 9.974], [9.042, 7.451, 9.416], [6.488, 5.641, 9.913], [8.376, 1.523, 12.019], [9.568, 8.902, 9.962], [2.672, 6.832, 12.967], [1.452, 8.335, 6.515], [1.031, 9.946, 8.516], [2.936, 7.773, 10.071], [2.132, 2.521, 10.257], [5.306, 8.948, 6.033], [3.057, 6.76, 11.391], [6.762, 6.972, 12.208], [5.923, 6.235, 5.391], [10.247, 4.506, 8.701], [1.723, 9.815, 7.094], [6.281, 4.722, 5.963], [6.855, 5.044, 7.452], [4.933, 3.802, 6.035], [8.547, 2.899, 7.371], [9.44, 5.187, 6.298], [0.447, 2.175, 7.964], [0.943, 2.064, 6.394], [4.836, 10.209, 6.992], [3.594, 4.168, 14.431], [9.063, 2.885, 11.414], [3.575, 6.163, 17.573], [1.006, 9.87, 17.946], [0.977, 6.669, 23.375], [0.972, 9.11, 23.436], [9.726, 2.722, 23.014], [2.723, 6.718, 21.416], [4.472, 6.668, 23.373], [2.724, 1.47, 21.432], [2.723, 7.964, 23.005], [4.499, 4.265, 17.918], [6.224, 3.084, 17.721], [9.723, 9.443, 21.623], [2.761, 0.567, 17.872], [6.226, 2.722, 23.014], [4.552, 0.329, 19.803], [6.178, 1.673, 19.264], [7.9, 8.061, 19.454], [2.938, 6.838, 19.296], [6.22, 6.722, 21.415], [0.758, 2.958, 19.418], [0.976, 5.305, 21.898], [2.724, 4.188, 21.617], [7.974, 9.111, 23.438], [0.974, 3.867, 23.433], [7.946, 0.306, 19.706], [9.724, 7.966, 23.006], [7.983, 2.864, 19.524], [4.568, 8.077, 19.632], [10.03, 8.489, 18.29], [6.304, 5.618, 17.635], [4.449, 2.816, 19.446], [9.563, 6.891, 19.326], [4.474, 10.557, 21.914], [0.934, 0.4, 19.794], [9.726, 6.718, 21.419], [0.728, 4.465, 17.819], [7.975, 10.558, 21.916], [6.225, 4.193, 21.619], [7.975, 1.425, 23.391], [2.724, 2.72, 23.014], [0.974, 10.557, 21.915], [9.728, 4.188, 21.615], [7.977, 5.305, 21.896], [0.977, 1.423, 23.391], [4.472, 9.109, 23.434], [9.676, 1.718, 19.325], [4.475, 1.423, 23.39], [4.402, 4.332, 15.804], [4.553, 5.471, 19.762], [9.433, 5.636, 17.826], [9.719, 0.475, 17.784], [6.225, 9.447, 21.627], [7.978, 3.867, 23.429], [6.224, 1.474, 21.432], [6.223, 7.965, 23.005], [2.594, 3.518, 17.883], [8.043, 9.555, 17.979], [10.626, 1.348, 15.008], [4.474, 5.304, 21.898], [2.723, 9.443, 21.623], [7.873, 5.527, 19.776], [9.725, 1.469, 21.433], [4.036, 8.984, 16.273], [7.972, 6.67, 23.369], [0.136, 9.429, 13.442], [2.614, 1.928, 19.313], [1.024, 5.854, 19.479], [6.169, 0.31, 17.703], [4.473, 3.866, 23.43], [7.866, 4.271, 18.096], [4.406, 9.538, 18.205], [6.214, 6.94, 19.247], [4.325, 3.193, 13.422], [2.386, 8.57, 18.564], [8.656, 7.474, 13.819], [9.544, 4.117, 14.476], [3.255, 0.698, 14.942], [7.662, 1.839, 15.294], [2.71, 9.468, 15.06], [1.073, 9.432, 15.974], [1.139, 5.397, 16.188], [0.628, 4.885, 14.542], [2.056, 3.569, 14.47], [5.017, 6.897, 15.769], [9.567, 3.172, 17.324], [6.167, 0.334, 15.139], [6.169, 8.315, 17.671], [1.857, 1.662, 14.284], [9.273, 2.595, 15.406], [1.038, 6.381, 13.246], [9.989, 10.04, 15.055], [10.251, 7.744, 13.114]]}, "run_times": ["melt and quench of 2 cells with the learned potential PET-MAD, 64 runs (164 atoms): 2,254 to 5,695 s each on 4 vCPUs (AMD EPYC, Intel Xeon).", "r²SCAN relaxation, 128 runs (164 atoms): 129 to 1,368 s each on 16 vCPUs (AMD EPYC, Intel Xeon).", "HSE06 single point, 4 runs (164 atoms): 398 to 776 s each on 16 vCPUs (AMD EPYC)."]}